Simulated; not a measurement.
{"formula": "CsVF4", "space_group": "P2/c", "property": "surface energy and band edges", "of": {"face": "(0 0 1)", "terminations": ["half a plane of Cs2F2, with F at 1.62 Å beneath it as cut", "half a plane of Cs2F2, with F at 1.62 Å beneath it as cut"]}, "method": {"name": "r²SCAN+U (U = 1 eV on V) on a slab", "program": "dft"}, "notes": ["The cut leaves half of one plane on each side, and a face that ends in a whole plane can have very different values.", "The cut breaks 21.6 Cs–F (3.04 to 3.50 Å) and 3.9 V–F (2.02 Å) bonds per nm², for the two new faces together.", "The slab's two sides end in the same planes, but their atoms may lie differently, so its energy and stress are their means, and any pair of numbers has one for each.", "The slab is bare and stoichiometric. A learned potential (PET-OMat) chose its cut and starting positions, from which r²SCAN+U relaxed it, with its middle held.", "The remaining notes are on the crystal's structure and ground state.", "In our tests on five chlorides and bromides, the gap in r²SCAN with a U was up to 1.5 eV too narrow. We have tested no fluoride, whose gap may be several eV too narrow.", "r²SCAN+U can choose the wrong magnetic order, or give one to a crystal that really has none.", "With a U, an order of the d orbitals can distort a crystal far more than it really does."], "caution": "Some of these results are doubtful; see the notes after them.", "values": {"mean_surface_energy_J_per_m2": null, "ionisation_energy_eV": null, "electron_affinity_eV": null}, "structure": {"cell": {"a": 7.757, "b": 6.568, "c": 10.971, "beta": 134.73}, "sites": [["Cs", "2e", 0, 0.4513, 0.25], ["Cs", "2f", 0.5, 0.5194, 0.25], ["V", "2a", 0, 0, 0], ["V", "2d", 0.5, 0, 0], ["F", "4g", 0.014, 0.2845, 0.9848], ["F", "4g", 0.2066, 0.0284, 0.2451], ["F", "4g", 0.2952, 0.0439, 0.5402], ["F", "4g", 0.4552, 0.2841, 0.987]], "relaxed_in": "r²SCAN+U (U = 1 eV on V)", "starting_structure": "a calculated one from the Materials Project", "slab": {"atoms": 96, "thickness_A": 15.6, "surface_cell": {"a": 7.76, "b": 13.14, "gamma": 90.0}}}, "ground_state": {"method": "r²SCAN+U", "program": "dft", "energy_above_hull_meV_per_atom": 0, "magnetic_order": "antiferromagnetic", "kind_of_order_is_decided_in_this_method": false}, "notes_on_the_results": {"notes": ["More than 3.5 Å below the face, neighbouring atoms move 0.5 Å against each other as the slab relaxes, so it may no longer be a piece of this crystal. So its figures are unreliable, and none is given as a value.", "In the slab, the orbitals that have a U started from the crystal's own filling. The free atoms were slightly shaken. Some or all of the outer V ions ended in another filling than the crystal's. The outer ions' other fillings weren't searched, and one may lie lower.", "The remaining notes are on the crystal's structure and ground state.", "The crystal's structure is within 0.1 Å of space group Pmmn.", "The crystal's relaxation began in space group Pmmn with 24 atoms in the primitive cell, and didn't keep that symmetry.", "The magnetic order is undecided, since the lowest states are too close to rank with confidence."], "on_the_method": {"known_error": "None applies, since it gives no value."}}, "run_times": {"this_property": ["The learned potential PET-OMat, first guess at the structure, which DFT may not use (48 atoms): 13 s on 4 vCPUs (AMD EPYC).", "The learned potential PET-OMat, screening and relaxations of candidate slabs, 4 runs: from 4.5 min (at most 96 atoms, 1 face) to 18 min (at most 200 atoms, 7 faces) on 16 vCPUs (AMD EPYC), summing to 37 min.", "r²SCAN+U relaxation in a fixed cell, 14 runs (spin-polarised): from 76 s (48 atoms, 18 k-points, 6 steps) to 21 min (96 atoms, 6 k-points, cell with vacuum, 14 steps) on 16 vCPUs (AMD EPYC), summing to 1.8 h.", "r²SCAN+U single point, 21 runs (spin-polarised): from 22 s (48 atoms, 24 k-points) to 16 min (144 atoms, 6 k-points, cell with vacuum) on 16 vCPUs (AMD EPYC), summing to 67 min.", "r²SCAN+U single point with band energies, 5 runs (spin-polarised): from 17 s (48 atoms, 8 k-points, bands at 1 k-point) to 18 min (144 atoms, 12 k-points, bands at 17 k-points, cell with vacuum) on 16 vCPUs (AMD EPYC), summing to 42 min.", "HSE06 single point with band energies (48 atoms, 8 k-points, bands at 2 k-points, spin-polarised): 2.4 min on 32 vCPUs (AMD EPYC).", "HSE06 single point, 2 runs (48 atoms, 4 k-points, spin-polarised, cell with vacuum): 3.0 to 3.6 h each on 16 vCPUs (AMD EPYC).", "HSE06 single point (96 atoms, 2 k-points, spin-polarised, cell with vacuum): 6.7 h on 32 vCPUs (AMD EPYC).", "HSE06 single point, with its SCF unconverged, 3 runs (96 atoms, spin-polarised, cell with vacuum): from 15 min (2 k-points) to 65 min (6 k-points) on 32 vCPUs, summing to 2.0 h.", "Together these used 451 vCPU-hours.", "These runs were for 6 cuts of its faces together."]}}